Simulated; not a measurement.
{"formula": "AgPS2", "space_group": "C2/c", "property": "electronic permittivity and Born charges", "method": {"name": "HSE06 perturbation theory, with the ions held, on the structure from r²SCAN", "program": "dft", "known_error": "In our tests of HSE06 on 19 crystals without moments, the electronic permittivity was typically 2% from the measured one, and at worst 35% too low."}, "notes": ["The indices and the reflectance, at normal incidence, hold well below the gap and above the vibrations, and the polarisability is by Clausius and Mossotti's relation. A single permittivity is a mean over directions, and the single index and the reflectance follow from the mean electronic permittivity. The principal indices are listed lowest first, and the birefringence is their spread.", "Tensors have x along a and y in the plane of a and b, and a Born tensor is that of the atom at its site's listed position, with a row for each direction of the field. An element's sites are numbered in the structure's order.", "The structure's stability wasn't tested in HSE06.", "The remaining notes are on the crystal's structure and ground state.", "r²SCAN puts Cu's and Ag's filled d levels too high, so such a compound's gap is typically 0.6 to 1.1 eV too narrow, and can close."], "structure": {"cell": {"a": 12.59, "b": 4.573, "c": 12.398, "beta": 90.08}, "sites": [["Ag", "4a", 0, 0, 0], ["Ag", "4e", 0, 0.3546, 0.25], ["P", "8f", 0.2238, 0.1403, 0.854], ["S", "8f", 0.0925, 0.3817, 0.9053], ["S", "8f", 0.1649, 0.0282, 0.1996]], "relaxed_in": "r²SCAN", "starting_structure": "a guess, made by putting other elements into another crystal's structure, and relaxing or resizing it with learned potentials"}, "values": {"electronic_permittivity": 5.97, "refractive_index": 2.44, "principal_refractive_indices": [2.261, 2.461, 2.597], "birefringence": 0.336, "reflectance_below_the_gap": 0.176, "electronic_polarisability_Å3_per_formula_unit": 13.3, "electronic_permittivity_tensor": [[6.29, 0, -0.73], [0, 6.06, 0], [-0.73, 0, 5.57]], "born_charges_e": [{"site": "Ag1", "mean": 0.9, "tensor": [[0.84, 0, 0.04], [-0.06, 0.88, 0.1], [-0.13, -0.11, 0.99]]}, {"site": "Ag2", "mean": 1.05, "tensor": [[1.35, 0, 0.28], [0, 1.13, 0], [0.17, 0, 0.67]]}, {"site": "P", "mean": 1.64, "tensor": [[1.97, 0.06, -0.89], [0.67, 1.57, 0.93], [-1.04, 0.42, 1.37]]}, {"site": "S1", "mean": -1.4, "tensor": [[-1.98, 0.76, 0.36], [0.51, -1.2, -0.17], [0.66, -0.41, -1.03]]}, {"site": "S2", "mean": -1.21, "tensor": [[-1.08, -0.5, 0.37], [0.14, -1.38, 1.18], [0.35, 0.52, -1.17]]}]}, "ground_state": {"method": "r²SCAN", "program": "dft", "energy_above_hull_meV_per_atom": 80, "magnetic_order": "none"}, "notes_on_the_results": {"notes": ["The remaining notes are on the crystal's structure and ground state.", "Another structure of this formula, one built by analogy with a form of AgAsS₂, in space group R-3, lies 12 meV per atom below the crystal."]}, "run_times": {"this_property": ["HSE06 single point (16 atoms, 12 k-points): 19 s on 16 vCPUs (Intel Xeon).", "HSE06 DFPT permittivity and Born charges with their ground state (16 atoms, 12 k-points, further k-points of its own for the field's response): 5.5 min on 16 vCPUs (Intel Xeon).", "Together these used 93 vCPU-minutes."]}}